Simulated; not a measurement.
{"formula": "SrYb2(PO4)2·2H2O", "space_group": "C2/m", "property": "orbital make-up of the electronic states", "method": {"name": "r²SCAN, with Löwdin's projections of the states", "program": "our DFT code", "known_error": "In our tests on 61 crystals, our DFT code and VASP agreed within 0.05 eV on a centre and 1 point on a share nine times in ten, but another choice of orbitals often changes a share by 10 to 60% of itself, and typically moves a centre by 0.1 eV, or by 0.3 for an early metal's d and 0.7 for a metal's p."}, "notes": ["Our DFT code projects the states on free atoms' orbitals, made orthogonal by Löwdin's method, and our own script averages over energy, so counts and shares are approximate.", "A shell's centre is the mean energy of the middle 80% of its filled states, over all its element's atoms, and its marks are the means around their 10% and 90% points. Its count includes its share of the bonds, so a formally empty shell has one too.", "Energies are from the Fermi level, and states are counted down to −12 eV. A shell may have gaps between its marks, so its centre is a mean and needn't be a level. Weight in a distant band can pull a mark far out, and the centre too.", "Densities of states are of both spins, and are converged to about 5%, except beside narrow peaks and in dips. Those at the Fermi level are averaged over about 0.1 eV, so beside a steep edge they take in its tail.", "The rest of the states lies in shells that aren't named, such as most elements' outer s, or in no orbital, as between the atoms. Most metals' empty p shells aren't projected on, so their neighbours' counts and shares take in part of that weight.", "The empty d shell of Sr is projected on for the shares, and not for the counts.", "The d shells of Sr and Yb are wide enough to take in part of the neighbours' states, so their weight in the filled states and at the Fermi level can be too high.", "These states are calculated without spin–orbit coupling, which would split Yb 4f.", "The remaining notes are on the crystal's structure and ground state.", "r²SCAN binds trivalent Yb too weakly, by about 0.6 eV for each Yb atom beyond its usual error, and divalent YbCl₂ by 0.4, in our tests against measurement."], "caution": "Some of these results are doubtful; see the notes after them.", "values": {"filled_shells": {"Yb 5d": {"electrons_per_atom": 0.8, "centre_eV": -7.83, "lower_mark_eV": -10.7, "upper_mark_eV": -3.9}, "Yb 4f": {"electrons_per_atom": 13.9, "centre_eV": -0.15, "lower_mark_eV": -0.3, "upper_mark_eV": 0.0}, "H 1s": {"electrons_per_atom": 0.2, "centre_eV": -11.0, "lower_mark_eV": -11.9, "upper_mark_eV": -7.0}, "P 3p": {"electrons_per_atom": 1.0, "centre_eV": -9.36, "lower_mark_eV": -10.3, "upper_mark_eV": -7.5}, "O 2p": {"electrons_per_atom": 4.8, "centre_eV": -7.27, "lower_mark_eV": -10.4, "upper_mark_eV": -5.2}}, "states_at_the_fermi_level_per_eV_per_atom": 0.17, "mean_states_per_eV_per_atom_in_ranges_from_the_fermi_level": {"−1.5 to 0 eV": 0.98, "−0.3 to 0 eV": 4.65, "0 to 0.3 eV": 0.027, "0 to 1.5 eV": 0.079}, "shares_at_the_fermi_level_percent": {"Yb 4f": 98, "O 2p": 1, "the rest": 1}, "states_at_the_fermi_level_per_eV_per_atom_of_its_element": {"Sr 4d": 0.004, "Yb 5d": 0.006, "Yb 4f": 1.58, "H 1s": 0.001, "P 3p": 0.001, "O 2p": 0.002}}, "structure": {"cell": {"a": 9.159, "b": 6.673, "c": 7.759, "beta": 114.28}, "sites": [["Sr", "2a", 0, 0, 0], ["Yb", "4f", 0.25, 0.25, 0.5], ["H", "4i", 0.0598, 0, 0.6453], ["H", "4i", 0.2355, 0, 0.8032], ["P", "4i", 0.4032, 0, 0.1967], ["O", "4i", 0.1679, 0, 0.6527], ["O", "4i", 0.2754, 0, 0.9933], ["O", "4i", 0.3029, 0, 0.3204], ["O", "8j", 0.0085, 0.3097, 0.2398]], "relaxed_in": "r²SCAN", "starting_structure": "a calculated one from the Open Quantum Materials Database"}, "ground_state": {"method": "r²SCAN", "program": "our DFT code", "energy_above_hull_meV_per_atom": 143, "magnetic_order": "none"}, "notes_on_the_results": {"notes": ["What a shell has below the lowest energy that is counted, as in the 2s bands of N, O and F, is left out, so its count can be short. That limit may run through a band here, so the marks and centres of H 1s, P 3p and O 2p may depend on it.", "Averaged over about 0.1 eV, the curve that gives the ranges' means has 2.415 at its own Fermi level, so the figures at the Fermi level depend much on how the states are smeared and sampled.", "Within 1.5 eV of the Fermi level the density of states, per eV and atom and averaged over about 0.1 eV, is highest (4.66) at −0.15 eV. It stays above half of that from −0.33 to +0.03 eV. Unaveraged, it is under 0.002, as in a gap or a very light band, from about −4.86 to −0.36 eV.", "The remaining notes are on the crystal's structure and ground state.", "r²SCAN puts ytterbium's filled 4f states too high, which often closes a gap. In that functional the crystal's electrons nearly fill whole bands, so the real one may well be a semiconductor."]}, "run_times": {"this_property": ["Our DFT code, r²SCAN single point with density of states, 2 runs (19 atoms, 245 k-points, 1,690-point k-mesh for the density of states): 31 s to 1.9 min each on 16 vCPUs.", "Of these, the runs added for the analysis of the shells (methods run: r²SCAN) used 30 vCPU-minutes.", "Of these, the runs added for the analysis of the Fermi level (methods run: r²SCAN) used 8.3 vCPU-minutes.", "A calculation may also rest on runs that weren't added for it."]}}